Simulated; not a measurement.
{"reaction": "HfMe4 → HfMe3 + Me", "what": "Loss of Me from tetramethylhafnium as a radical, in the gas", "ligands": {"Me": "methyl"}, "about": "Each species is calculated as one uncharged molecule in vacuum, in its lowest form found, whatever its form in a real solid, liquid or vapour. Molecules are chosen to fill series, and some have never been made.", "series": ["Loss of Me from MMe4 as a radical, in the gas", "Loss of X from HfX4 as a radical, in the gas", "Loss of Me from HfMe3Z as a radical, in the gas", "Loss of Me from HfMeZ3 as a radical, in the gas", "Loss of Me from HfMeₙCp₄₋ₙ as a radical, in the gas", "Loss of Me from HfMeₙ as a radical, in the gas"], "method": {"program": "The DFT code, in Gaussian basis sets, with all electrons and scalar relativity (X2C).", "structures": "Shapes, conformers and spins were searched with the learned potential OrbMol-v2. The lowest few of each spin were then relaxed in PBE0-D3(BJ), which also gave the harmonic vibrations. That used x2c-TZVPPall on C and H, and the energies' basis on other atoms.", "energies": "Single points on those structures, each with a search for lower electronic states, in x2c-TZVPPall (quadruple zeta from K on) with added diffuse functions, and with no counterpoise correction. Open shells are unrestricted, and so is a singlet where that lowers it. Each species has the spin that is lowest in ωB97M-V, which is the main method. ωB97M(2) is a double hybrid. Its second-order term can fail badly for a partly filled d shell, above all in the first row.", "CCSD(T)": "On restricted Hartree–Fock orbitals, in x2c-TZVPPall, plus MP2's change on going to x2c-QZVPPall with added diffuse functions. Hf to Hg instead have cc-pwCVTZ-PP and cc-pwCVQZ-PP, with core potentials. The valence is correlated, with any shells just under it, and the rest is frozen. It isn't extrapolated to a complete basis.", "thermal_terms": "An ideal gas at 1 bar, of rigid rotors with PBE0-D3(BJ)'s unscaled harmonic vibrations. The entropy of modes under about 100 cm⁻¹ is damped by Grimme's formula. Only one conformer counts, so entropies and free energies of floppy molecules are rough. All the methods share these terms, and the spin–orbit shift.", "charges_and_bond_orders": "Intrinsic charges and spin populations come from the DFT code's own form of intrinsic atomic orbitals, and bond orders are Wiberg–Mayer indices in similar orbitals.", "spin_orbit_coupling": "Its shift is that of self-consistent two-component PBE0, in a triple-zeta basis with spin–orbit core potentials on heavy atoms. A light degenerate radical has its first-order lowering instead, and a free F, Cl or Br atom has its hydride's shift plus that lowering (an atom's from the DFT code's built-in PBE atom)."}, "check_against_measurements": "This reaction counts as unchecked, as the check had too few cases like it. On 30 measured transition metals' bond enthalpies (nearly all to F, Cl or methyl, and none of them to Zr or Hf), ωB97M-V is off by a mean of 18 kJ/mol (4.8%), and passes the marks that were set beforehand.", "check_of_the_search": "Of 139 random reactions that were searched again, with 2.5 times the effort and other random starts, 0 of 263 species and 2 of 32 saddles came out over 4 kJ/mol lower. The largest fall in a barrier was 41 kJ/mol (13%). The reaction enthalpies moved by a mean of 0.1 kJ/mol (0.04%). That leaves out 1 whose repeat hadn't ended.", "products_less_reactants": {"enthalpy_at_298_K_kJ_per_mol": {"ωB97M-V": 344.6, "PBE0-D3(BJ)": 330.2, "r²SCAN-D4": 318.8, "ωB97M(2)": 342.3, "CCSD(T)": 338.5}, "agreement": "The 5 values agree on its sign. They span 26 kJ/mol, or 7% of ωB97M-V's.", "its_parts_kJ_per_mol": {"ωB97M-V electronic energy": 355.1, "spin–orbit shift": -0.4, "PBE0-D3(BJ) zero-point energy": -12.8, "heating to 298 K": 2.6}, "PBE0-D3(BJ)_entropy_at_298_K_J_per_mol_K": 155, "ωB97M-V_Gibbs_energy_at_1_bar_kJ_per_mol": {"298 K": 298, "500 K": 264, "700 K": 231}, "D3(BJ)_dispersion's_part_of_PBE0's_value_kJ_per_mol": 7.8}, "the_broken_bond_in_PBE0-D3(BJ)": {"ligand": "Me", "distances_Å": {"Hf–C": 2.199}, "bond_order": 0.89, "relaxed_force_constant_N_per_m": 195, "ligand's_intrinsic_charge_e": -0.39, "ligand's_Bader_charge_e": -0.58, "electronic_energy_to_part_the_unrelaxed_fragments_kJ_per_mol": 386, "their_relaxation_afterwards_kJ_per_mol": {"the rest": -6, "the ligand": -40}}, "ceilings_on_the_rate": {"method": "A rough ceiling, as no path was searched: the equilibrium constant, times the rate at which the two products would rejoin if every collision of hard spheres 5 Å across did so, and at most kT/h. A barrier to rejoining, a change of spin or the need to line up makes the real rate lower, perhaps by powers of ten. It's the forward rate alone, in the high-pressure limit, so a small molecule at a reactor's pressure can be far slower, and a surface far faster. The rates aren't checked against measurements, and an error of 10 kJ/mol changes one 8-fold at 300 °C. The methods share their entropies, whose error can be tenfold too, and isn't in the spread.", "200 °C": {"log10_of_the_rate_per_s": {"ωB97M-V": -19.7, "PBE0-D3(BJ)": -18.1, "r²SCAN-D4": -16.8, "ωB97M(2)": -19.4, "CCSD(T)": -19.0}, "spread_across_methods_in_powers_of_ten": 2.8, "in_ωB97M-V": {"set_by": "the products' parting", "ΔH_kJ_per_mol": 344, "log10_of_the_prefactor_of_exp(−ΔH/RT)_per_s": 18.3}}, "300 °C": {"log10_of_the_rate_per_s": {"ωB97M-V": -13.0, "PBE0-D3(BJ)": -11.7, "r²SCAN-D4": -10.7, "ωB97M(2)": -12.8, "CCSD(T)": -12.5}, "spread_across_methods_in_powers_of_ten": 2.3, "in_ωB97M-V": {"set_by": "the products' parting", "ΔH_kJ_per_mol": 343, "log10_of_the_prefactor_of_exp(−ΔH/RT)_per_s": 18.2}}, "400 °C": {"log10_of_the_rate_per_s": {"ωB97M-V": -8.3, "PBE0-D3(BJ)": -7.2, "r²SCAN-D4": -6.3, "ωB97M(2)": -8.1, "CCSD(T)": -7.8}, "spread_across_methods_in_powers_of_ten": 2.0, "in_ωB97M-V": {"set_by": "the products' parting", "ΔH_kJ_per_mol": 342, "log10_of_the_prefactor_of_exp(−ΔH/RT)_per_s": 18.2}}}, "species": [{"species": "HfMe4", "name": "tetramethylhafnium", "formula": "C4H12Hf", "spin": "singlet", "starts_relaxed": {"by the learned potential": 16, "by DFT, until clearly higher": 1}, "in_PBE0-D3(BJ)": {"bonds_to_the_centre": [{"ligand": "Me", "count": 4, "distances_Å": {"Hf–C": 2.198}, "bond_order": 0.89, "relaxed_force_constant_N_per_m": 195, "ligand's_intrinsic_charge_e": -0.39}], "angles_degrees": {"C–Hf–C": [109, 110]}, "centre's_charge_e": {"intrinsic": 1.57, "Bader": 2.31}, "dipole_moment_D": 0.0, "highest_filled_level_eV": -7.42, "orbital_gap_eV": 7.04, "zero_point_energy_kJ_per_mol": 354.0, "entropy_at_298_K_J_per_mol_K": 434, "strongest_harmonic_infrared_bands_[cm⁻¹,km/mol]": [[447, 31], [539, 257], [1172, 133], [1415, 35], [3087, 83]], "atoms_Å": "Hf 0.000 0.000 0.000; C 0.680 -1.309 -1.630; H 1.168 -0.739 -2.430; H -0.154 -1.857 -2.086; H 1.402 -2.054 -1.276; C 0.588 -0.868 1.932; H 0.785 -1.944 1.854; H 1.500 -0.400 2.325; H -0.194 -0.736 2.690; C -2.189 0.193 -0.076; H -2.677 -0.462 0.656; H -2.586 -0.071 -1.063; H -2.514 1.218 0.141; C 0.917 1.986 -0.217; H 1.293 2.364 0.742; H 0.199 2.724 -0.596; H 1.764 1.971 -0.913"}}, {"species": "HfMe3", "name": "trimethylhafnium", "formula": "C3H9Hf", "spin": "doublet", "⟨S²⟩_in_ωB97M-V": 0.751, "starts_relaxed": {"by the learned potential": 16, "by DFT, until clearly higher": 1}, "in_PBE0-D3(BJ)": {"bonds_to_the_centre": [{"ligand": "Me", "count": 3, "distances_Å": {"Hf–C": 2.186}, "bond_order": 0.9, "relaxed_force_constant_N_per_m": 192, "ligand's_intrinsic_charge_e": -0.4}], "angles_degrees": {"C–Hf–C": [115]}, "centre's_charge_e": {"intrinsic": 1.19, "Bader": 1.77}, "centre's_intrinsic_spin_population": 1.0, "dipole_moment_D": 0.2, "highest_filled_level_eV": -4.67, "orbital_gap_eV": 3.31, "zero_point_energy_kJ_per_mol": 263.0, "entropy_at_298_K_J_per_mol_K": 395, "strongest_harmonic_infrared_bands_[cm⁻¹,km/mol]": [[457, 41], [546, 93], [1161, 113], [1413, 30], [3101, 21]], "atoms_Å": "Hf 0.000 0.000 0.000; C -1.891 0.286 -1.059; H -2.686 0.707 -0.432; H -1.804 0.910 -1.955; H -2.231 -0.710 -1.388; C -0.081 0.370 2.153; H 0.042 -0.604 2.654; H -1.036 0.789 2.491; H 0.719 1.024 2.518; C 1.761 0.806 -1.014; H 2.396 1.424 -0.369; H 2.369 -0.055 -1.338; H 1.525 1.390 -1.911"}}, {"species": "Me", "name": "methyl radical", "formula": "CH3", "smiles": "[CH3]", "spin": "doublet", "⟨S²⟩_in_ωB97M-V": 0.753}], "run_times": ["search over shapes, conformers and spins, with the learned potential OrbMol-v2, 3 runs (4 to 17 atoms): 14 to 60 s each on 4 vCPUs (AMD EPYC).", "PBE0-D3(BJ) relaxations and vibrations, in the DFT code, 2 runs (13 to 17 atoms): 284 to 329 s each on 8 vCPUs (AMD EPYC).", "single points in four functionals, with PBE0's charges and bond orders, in the DFT code, 2 runs (13 to 17 atoms): 122 to 179 s each on 8 vCPUs (AMD EPYC).", "PBE0-D3(BJ) relaxations and vibrations, in the DFT code (4 atoms): 14 s on 4 vCPUs (Intel Xeon).", "single points in four functionals, with PBE0's charges and bond orders, in the DFT code (4 atoms): 15 s on 4 vCPUs (AMD EPYC).", "PBE0 single points without and with spin–orbit coupling, in the DFT code, 3 runs (4 to 17 atoms): 3 to 87 s each on 4 vCPUs (AMD EPYC).", "CCSD(T) in a triple-zeta basis, and MP2 in a quadruple-zeta one, in the DFT code, 2 runs (13 to 17 atoms): 122 to 292 s each on 16 vCPUs (AMD EPYC).", "CCSD(T) in a triple-zeta basis, and MP2 in a quadruple-zeta one, in the DFT code (4 atoms): 4 s on 4 vCPUs (AMD EPYC).", "PBE0-D3(BJ) single points of the two unrelaxed fragments, in the DFT code (13 atoms): 24 s on 4 vCPUs (AMD EPYC)."]}